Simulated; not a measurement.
{"film": "amorphous In–Ga–Zn oxide (In:Ga:Zn = 2:3:1)", "defect": "one H in an oxygen vacancy", "method": "Plane-wave PAW DFT in VASP 6.6.1, with the potentials In_d, Ga_d_GW, Zn, O and H, at 450 eV, in a periodic amorphous cell of about 72 metal atoms, made self-consistent at the one k-point (¼, ¼, ¼). Each run begins with a rough one in PBEsol, which in a charged cell gives a BRMIX warning, as it starts from neutral atoms. Every run is a single point at a structure that r²SCAN relaxed in our DFT code, in a cell that a learned potential had quenched. A defect's structure is a minimum from a search about one site. It needn't be the lowest there, nor its charge the stable one. The cell has one defect for about 100 O, and a uniform background cancels any charge. Its O are matched to the perfect film's by the least movement, which also names any vacant site, and a distance from the defect is from the nearest of that site and its H. r²SCAN and LAK are meta-GGAs, and HSE06 is a screened hybrid. A shift is a core electron's binding energy, as XPS sees it, less its element's mean in the perfect cell. An initial-state shift has no hole, and is that of the depth of r²SCAN's 1s level, for the metals too. A shift with the hole comes from the cost in total energy of taking an electron from one atom's O 1s, In 3d, Ga 2p or Zn 2p shell and out of the cell, while the valence electrons relax, without spin, and the atoms and the other core electrons are held. That cost less the 1s level's depth is set against its mean over eight O, or two atoms of that metal, drawn at random from the perfect cell, and the difference is added to the initial-state shift. A defect's cell is aligned with the perfect one on the levels of the half of the atoms that lie furthest from the defect. The atoms described are any hydroxyl's O, the nearest metal to any H on metal and, where electrons are trapped, the nearby metal or pair of metals whose spheres gain most s electrons in r²SCAN. Beside an H, those must also match the metals that hold the electrons in our DFT code. If that leaves no O or no metal, the most changed one is added, which is that within 4 Å whose 1s level the defect moves most, up or down. In, Ga and Zn count as bonded to O within 2.65, 2.35 and 2.5 Å, and to H within 2.45, 2.2 and 2.25, and H to O within 1.3.", "film's_making": "The film is modelled by 8 cubic, periodic and stoichiometric cells of 174 atoms, with no surface and no hydrogen of their own. A learned potential cooled each from a melt, at 10 K/ps from 1,900 to 700 K, at no pressure. r²SCAN relaxed the cells to zero pressure, though a cube keeps a shear stress of about 1 GPa, and aged them: it put a vacancy (neutral, and +2) or a proton at each O, or a hydride beside each metal atom, relaxed, undid that and relaxed again, and kept any form that was over 0.04 eV lower with no O–O or metal–metal bond. A wider search can still find lower ones. A sputtered or ALD film isn't made so, and its structure may differ.", "known_errors": "An initial-state shift can have the wrong sign beside a defect: in our first 450 or so defects, r²SCAN's hole added 0.4 to 1.0 eV at a hydroxyl, and took 0.3 to 1.0 eV from a metal with trapped electrons, 0.2 ± 0.1 from a hydride's metal and 0.1 ± 0.2 from an O beside a vacancy. Beside a charged defect that was alone, with no free carriers, the shifts would be roughly 0.2 eV higher for each positive charge and lower for each negative one, which can be 100% of them, and that isn't added. The few drawn atoms leave the zero of the shifts with a hole unsure by about 0.04 eV, or 8% of a shift of 0.5 eV. In five defects' cells, a cutoff of 600 eV or four k-points moved r²SCAN's shifts by at most 0.01 eV, or 2% of their mean size. Between gases, such shifts were within about 5% of those of PySCF with all electrons, though each metal had only two or three gases. No larger cell was tried, and no second code has repeated a film.", "lab_check": "Against hydroxyls' measured O 1s shifts in eight crystalline hydroxides and oxyhydroxides, r²SCAN's were 14% (0.16 eV) off on average, mostly too small, which passes our bar of 25%. LAK's and HSE06's were 12% off. In amorphous InGaZnO₄, ZnGa₂O₄ and ZnAl₂O₄, seven separations of O 1s from a metal's line, less the same in that metal's own oxide, were 92% (0.23 eV) off in r²SCAN, which misses that bar, though the sources themselves scatter by 0.1 to 0.3 eV. The shifts of metal–metal bonds in GaSe and InSe had the right sign and were 33% too small, but are too few for a test. No shift at a vacancy or a hydride was checked.", "series": "XPS shifts: single H atoms in oxygen vacancies in amorphous In–Ga–Zn oxide (In:Ga:Zn = 2:3:1)", "cell": {"name": "cell 4, site 146", "atoms_with_no_defect": "In24 Ga36 Zn12 O102", "side_Å": 13.04, "film's_density_g/cm³": 5.81}, "charge": "+1", "hydrogen_is": "H on metal", "metals_about_the_vacant_site_in_the_perfect_film": "In2Ga2", "atoms_within_4_Å_of_the_defect_or_described_below,_by_their_numbers_in_this_cell,_xyz_in_Å": "the vacant site: -0.11 -0.06 0.31; H 173: 0.00 0.00 0.00; Ga 59: 1.50 -0.01 -0.61; Ga 47: -2.04 0.53 -0.48; In 17: -0.06 1.49 2.10; In 23: -0.95 -2.17 1.21; O 124: -2.00 1.16 1.45; O 112: 2.32 -0.13 1.04; O 103: -1.46 -0.34 -2.13; O 87: -2.46 -1.30 0.06; O 78: -1.38 2.22 -1.03; O 144: 1.89 -1.60 -1.48; O 142: 2.30 1.61 -1.09; O 134: 0.29 -0.01 3.49; O 91: 0.81 -2.87 1.94; Zn 65: 2.35 -1.66 2.15; O 160: 0.79 3.14 1.29; O 102: -2.12 -1.59 2.80; O 76: -0.51 -3.13 -2.14; Ga 56: 2.27 3.14 0.12; Ga 33: -1.38 0.82 -3.53; In 10: -2.54 -2.21 -2.14; Ga 32: 1.02 -2.44 -3.00", "atoms": [{"line": "O 1s of atom 87", "is": "the most changed O within 4 Å", "neighbours_(and_how_many_O_each_metal_has)": "Ga at 1.95 Å (5 O), In at 2.09 Å (4 O), In at 2.32 Å (5 O), In at 2.39 Å (6 O)", "from_the_defect_Å": 2.66, "in_the_perfect_film": "Ga at 1.98 Å (6 O), In at 2.15 Å (5 O), In at 2.23 Å (5 O), In at 2.29 Å (6 O)", "moved_from_there_Å": 0.13, "initial-state_shift_in_r²SCAN_eV": 0.41, "of_which_the_change_from_the_perfect_film_eV": 0.55, "shift_with_the_hole_eV": {"r²SCAN": 0.04, "LAK": 0.03, "HSE06": 0.05}}, {"line": "Ga 2p of atom 59", "is": "the nearest metal to an H on metal", "neighbours": "O at 1.85, 1.86 and 1.87 Å; H at 1.62 Å; nearest metal Ga at 3.05 Å", "from_the_defect_Å": 1.62, "in_the_perfect_film": "O at 1.84, 1.86, 1.86 and 1.87 Å; nearest metal Ga at 3.02 Å", "moved_from_there_Å": 0.05, "initial-state_shift_in_r²SCAN_eV": 0.83, "of_which_the_change_from_the_perfect_film_eV": 0.29, "shift_with_the_hole_eV": {"r²SCAN": 0.67, "LAK": 0.66, "HSE06": 0.68}}], "other_atoms_within_4_Å": {"columns": "the atom (and its neighbours), its distance from the defect in Å, its initial-state shift in r²SCAN, and the change in that from the perfect film, in eV", "rows": ["Ga 47 (5 O and 1 H, was 6 O) 2.16 0.02 0.35", "In 17 (4 O, was 5 O) 2.37 0.76 0.48", "In 23 (4 O, was 5 O) 2.44 0.56 0.48", "O 124 (In2Ga) 2.52 0.29 0.47", "O 112 (InGaZn) 2.54 0.11 0.26", "O 103 (InGa2) 2.60 -0.28 0.24", "O 78 (Ga3) 2.81 -0.83 0.08", "O 144 (Ga3) 2.89 0.81 0.03", "O 142 (Ga3) 3.01 0.78 0.03", "O 134 (In2Ga) 3.21 0.58 0.28", "O 91 (InGaZn, was InGa2Zn) 3.37 0.48 0.21", "Zn 65 (4 O) 3.47 -0.09 0.04", "O 160 (In2Ga) 3.47 0.22 0.19", "O 102 (In2Ga) 3.55 0.23 0.23", "O 76 (InGa2) 3.83 0.20 0.07", "Ga 56 (5 O) 3.88 0.11 0.01", "Ga 33 (4 O) 3.88 0.01 0.08", "In 10 (6 O) 3.99 -0.03 0.14", "Ga 32 (4 O) 4.00 0.37 0.02"]}, "initial-state_shifts_in_r²SCAN_of_the_cell's_101_O": {"mean_change_from_the_perfect_film_of_the_12_within_4_Å_eV": 0.22, "greatest_eV": {"here": 1.05, "at_the_same_sites_in_the_perfect_film": 1.05}, "number_over_+0.8_eV": {"here": 2, "at_the_same_sites_in_the_perfect_film": 1}}, "rough_addition_to_the_shifts_beside_the_defect_if_it_were_alone,_with_no_background_or_free_carriers,_as_a_point_charge_in_the_film's_calculated_static_permittivity_eV": 0.2, "mean_seconds_for_one_hole_on_16_vCPUs,_with_the_last_two_starting_from_r²SCAN's_orbitals": {"the start in PBEsol": 348, "r²SCAN": 480, "LAK": 562, "HSE06": 3294}, "run_times": ["r²SCAN ground state, with core levels and field gradients, in VASP, 2 runs (174 atoms): 665 to 946 s each on 16 vCPUs (AMD EPYC, Intel Xeon).", "single points with a core hole in r²SCAN, then LAK, then HSE06, in VASP, 2 runs (174 atoms): 2,783 to 6,593 s each on 16 vCPUs (Intel Xeon).", "LAK ground state, with core levels and field gradients, in VASP (174 atoms): 831 s on 16 vCPUs (AMD EPYC).", "HSE06 ground state, with core levels and field gradients, in VASP (174 atoms): 2,353 s on 16 vCPUs (Intel Xeon)."]}